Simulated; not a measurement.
{"formula": "Ba6S2I3Br", "space_group": "C2/m", "property": "plasma frequency and Fermi velocity", "method": {"name": "r²SCAN+rVV10", "program": "The DFT code and BoltzTraP2 26.3.1", "known_error": "In our tests on 28 metals, its plasma frequencies missed the measured ones by 13% in the median and were mostly too high, most of all in the magnets Fe and FeSn, at 1.7 and 2.6 times the measured."}, "notes": ["BoltzTraP2 interpolated the bands from 1025 irreducible k-points. The sums over the Fermi surface are at 300 K, without spin–orbit coupling. The plasma frequency is Drude's, unscreened. All electrons are taken to have one mean free path λ, which isn't calculated. Correlations that make electrons heavier are left out."], "structure": {"cell": {"a": 8.012, "b": 13.921, "c": 8.414, "beta": 108.68}, "sites": [["Ba", "4i", 0.2221, 0, 0.2085], ["Ba", "8j", 0.2452, 0.3266, 0.2136], ["S", "4g", 0, 0.1676, 0], ["I", "2c", 0, 0, 0.5], ["I", "4h", 0, 0.3391, 0.5], ["Br", "2b", 0, 0.5, 0]], "relaxed_in": "r²SCAN+rVV10", "starting_structure": "a calculated one from the Alexandria database"}, "values": {"plasma_frequency_eV": 2.85, "rms_fermi_velocity_1e5_m_per_s": 5.0, "resistivity_times_mean_free_path_1e-16_ohm_m2": 31.6, "lowest_plasma_frequency_eV": 2.52, "highest_plasma_frequency_eV": 3.04, "resistivity_times_mean_free_path_along_best_axis_1e-16_ohm_m2": 28.9, "resistivity_times_mean_free_path_along_worst_axis_1e-16_ohm_m2": 37.9}, "ground_state": {"method": "r²SCAN+rVV10", "program": "dft", "energy_above_hull_meV_per_atom": 25, "magnetic_order": "none"}, "notes_on_the_results": {"notes": ["The plasma frequency is 3.04 eV along a, 2.97 along b and 2.52 normal to the ab plane, with a root mean square of 2.85. On their own k-mesh, these sums have 0.46 states per eV and atom at the Fermi level.", "The resistivity times λ is 28.9 × 10⁻¹⁶ Ω m² along b, 29.3 at 4° from a and 37.9 at 4° from the normal to the ab plane, with a harmonic mean of 31.6."]}, "run_times": {"this_property": ["r²SCAN+rVV10 single point with band energies, 7 runs (12 atoms, 108 k-points): from 16 s (bands at 150 k-points) to 1.7 min (bands at 1,025 k-points) on 16 vCPUs, summing to 5.3 min.", "BoltzTraP2, band interpolation and Boltzmann transport, 4 runs (12 atoms, 6 bands): from 2 s (55 irreducible k-points) to 7 s (1,025 irreducible k-points) on 4 vCPUs (AMD EPYC), summing to 16 s.", "Together these used 86 vCPU-minutes."]}}